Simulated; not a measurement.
{"formula": "SmPO4", "space_group": "P2_1/c", "property": "relaxed structure and ground state", "method": {"name": "PBE", "program": "our DFT code", "in_general": "The crystal is relaxed with density functional theory in our DFT code, a plane-wave PAW code, using PBE, a GGA functional, with spin. DFT starts from a learned potential's guess (PET-MAD or PET-OMat) where that lies near the starting structure, and from the starting structure too where the guess goes far. A few collinear magnetic orders are tried wherever a moment survives, and the relaxation keeps the starting symmetry unless such an order lowers it. All this is at 0 K, for perfectly ordered crystals, without zero-point energy, spin–orbit coupling, a Hubbard U or long-range dispersion forces.", "caveats": ["Holding 4f in the core can leave false steps in formation energy against La and Lu, which keep it in the valence. We haven't measured them in PBE. A frozen 4f shell overstates the lanthanides' contraction. In our r²SCAN tests against measured cells, insulators' volumes were typically 2% too large with Pr or Nd and 1 to 2% too small with Dy to Tm, against 0.5% too large with Y, La or Lu.", "Our PAW files hold the 4f electrons of Sm in the core, as those of a trivalent ion, so its 4f moments and levels are left out unless a method treats that shell by name."]}, "notes": ["Sm is calculated as trivalent, with its 4f electrons held in the core, so their moment and levels are left out. Its PAW file is pslibrary's, regenerated by Quantum ESPRESSO 7.5's atomic code with an added f projector that was set by agreement with VASP.", "Holding 4f in the core can leave false steps in formation energy against La and Lu, which keep it in the valence. We haven't measured them in PBE. A frozen 4f shell overstates the lanthanides' contraction. In our r²SCAN tests against measured cells, insulators' volumes were typically 2% too large with Pr or Nd and 1 to 2% too small with Dy to Tm, against 0.5% too large with Y, La or Lu."], "structure": {"cell": {"a": 6.399, "b": 6.969, "c": 8.116, "beta": 125.72}, "sites": [["Sm", "4e", 0.1892, 0.155, 0.2847], ["P", "4e", 0.3088, 0.6602, 0.1978], ["O", "4e", 0.1176, 0.6667, 0.6173], ["O", "4e", 0.184, 0.5027, 0.2495], ["O", "4e", 0.3422, 0.5998, 0.03], ["O", "4e", 0.4121, 0.2091, 0.1225]], "relaxed_in": "PBE", "starting_structure": "a measured one from the Crystallography Open Database", "before_relaxation": {"space_group": "P2_1/c", "cell": {"a": 6.365, "b": 6.888, "c": 8.049, "beta": 126.3}, "sites": [["Sm", "4e", 0.1834, 0.1564, 0.2815], ["P", "4e", 0.3096, 0.6618, 0.1966], ["O", "4e", 0.1186, 0.6659, 0.6178], ["O", "4e", 0.1906, 0.502, 0.2501], ["O", "4e", 0.3354, 0.6025, 0.0252], ["O", "4e", 0.4104, 0.2125, 0.1217]]}}, "values": {"volume_Å3_per_atom": 12.24, "density_g_per_cm3": 5.55, "formation_energy_eV_per_atom": -2.967, "band_gap_eV": 5.76, "least_direct_gap_eV": 5.8, "magnetic_order_without_4f_moments": "none"}, "measured": ["Measured at an unlisted temperature: a = 6.365 Å, b = 6.888 Å, c = 8.049 Å and β = 126.30° (Ni et al., American Mineralogist 80, 21, 1995; COD 9001651). The relaxed volume is 3.3% larger. In the measured cell, the relaxed fractional coordinates put every atom within 0.05 Å of its measured place."], "notes_on_the_results": {"notes": ["Relaxed SmPO₄: space group P2_1/c, 24 atoms in the primitive cell, 12.24 Å³ per atom, 5.55 g/cm³", "Neighbours: Sm has 9 O at 2.41 to 2.80 Å [1 more O at 3.30 Å]. P has 4 O (3 at 1.55 and 1 at 1.56 Å). O1 has 1 P at 1.56 Å and 3 Sm (1 at 2.52, 1 at 2.65 and 1 at 2.80 Å). O2 has 1 P at 1.55 Å and 2 Sm at 2.44 and 2.48 Å. O3 has 1 P at 1.55 Å and 2 Sm at 2.41 and 2.48 Å. O4 has 1 P at 1.55 Å and 2 Sm at 2.42 and 2.47 Å. The shortest Sm–P distance is 3.13 Å.", "Formation energy: −2.967 eV per atom, from rhombohedral Sm (space group R-3m), black P (space group Cmce; measured enthalpies start from red P or else from white P, which lies higher) and O₂ molecules.", "Magnetism: no moments survive from a start with parallel spins. Sm's 4f moment is left out, since its 4f electrons are held in the core.", "Band gap (PBE): 5.76 eV, indirect, from the zone-boundary point k = (0.5, 0, 0) to Γ. The least direct gap is 5.80 eV, at Γ. Here k is in the reciprocal axes of the conventional cell."]}, "run_times": {"this_calculation": ["The learned potential PET-OMat, first guess at the structure, which DFT may not use (24 atoms): 10 s on 4 vCPUs (AMD EPYC).", "Our DFT code, PBE single point (24 atoms, 36 k-points, spin-polarised): 13 s on 4 vCPUs (AMD EPYC).", "Our DFT code, PBE single point (24 atoms, 150 k-points): 13 s on 16 vCPUs (Intel Xeon).", "Our DFT code, PBE relaxation (24 atoms, 36 k-points, 7 steps): 26 s on 16 vCPUs (Intel Xeon).", "Our DFT code, PBE single point with band energies (24 atoms, 36 k-points, bands at 99 k-points): 20 s on 16 vCPUs (Intel Xeon).", "Our DFT code, PBE single point with band energies (24 atoms, 36 k-points, bands at 10 k-points): 10 s on 4 vCPUs (AMD EPYC).", "Together these used 18 vCPU-minutes."]}}